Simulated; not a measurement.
{"material": "KNbO₃/K₀.₅Ag₀.₅TaO₃ on K₀.₅Ag₀.₅TaO₃(001)", "family": "junctions of perovskite oxides", "design": {"substrate": "K0.5Ag0.5TaO3", "face": "001", "first": "KNbO3", "second": "K0.5Ag0.5TaO3"}, "junction": "KNbO₃/K₀.₅Ag₀.₅TaO₃ on K₀.₅Ag₀.₅TaO₃(001)", "structure": "perovskite", "substrate": "K₀.₅Ag₀.₅TaO₃", "face": "(001)", "method": {"program": "dft", "version": "0.2.0 for most permittivities and relaxations of superlattices", "settings": "PAW at 520 eV. Each layer is relaxed in r²SCAN as a strained bulk crystal. Its band edges are those of a dielectric-dependent hybrid, which is PBE0 with its share of exact exchange set once to the inverse of the layer's electronic permittivity in r²SCAN. r²SCAN adds the shifts from a finer k-mesh and from spin–orbit coupling. The potentials at the atoms of an r²SCAN superlattice line up the two layers, whose middles are held while the interfaces relax, and the barriers are the mean of its two interfaces'."}, "check_against_measurements": {"summary": "The barrier for holes was compared with five measured junctions (Schafranek et al., 2011; Treske et al., 2015; Baniecki et al., 2017; Kim et al., 2019; Hoffmann et al., 2026), which are too few for a verdict. Two of the five are photoemission values that their authors think 0.3 and 0.4 eV too small, and two more junctions were left out since laboratories disagree. Its mean error was 0.58 eV in a value, more than the measured values' mean size of 0.34 eV, and 0.43 eV in a change between two junctions, which beats predicting no change (0.73 eV) only through one of the five. Two barriers calculated as 1.1 eV were measured as 0.16 and 0.30 eV, and one calculated as −0.54 eV as 0.15 eV. HSE06, which hadn't been chosen beforehand, did better on the same five, with 0.37 eV in a value and 0.16 eV in a change. The barrier for electrons did worse than predicting no change, with a mean error of 1.2 eV on six junctions, whose values were derived from valence offsets and gaps, or from tunnelling fits that their authors call underestimates (Kim et al., 2017 and 2019; Cho et al., 2021). Alloys and the gaps are unchecked.", "properties": {"barrier for holes": {"bar": "missed, with too few cases, an error in a change of 0.43 eV, against a bar of 0.35 and 0.73 for predicting no change, and an error in a value of 0.58 eV, against a bar of 0.17", "least_change_taken_as_resolved": "0.75 eV"}}, "failed": {"barrier for electrons": "an error in a change of 0.83 eV, against a bar of 0.13 and 0.27 for predicting no change"}}, "warnings": "An alloy is one small ordered cell, the interfaces are undoped, and the atoms don't vibrate. Whether a layer could be grown, or would relax its strain, separate or take another structure, is untested. Each bulk layer keeps a centre of inversion, so a ferroelectric is calculated unpolarised. The superlattice's free planes can polarise. In five junctions with a titanate, barring their moves in the plane changed the r²SCAN line-up by up to 0.05 eV. Relaxed in the DFT code's r²SCAN, eleven alloys' lattice constants lay from 0.1% below to 0.8% above the interpolated ones, so an alloy's strains can be out by that much. Two B cations in equal amounts are in rock-salt order, whose gap may be far from a random alloy's. The layers share an AO plane at one interface and a BO₂ plane at the other, and the barriers are the mean of the two. Those planes leave no charge even where the cations' valences differ, so any electron gas is left out.", "definitions": "The barrier for electrons is the second layer's conduction edge less the first's, and that for holes is the first's valence edge less the second's. Of the four methods, the last is the result, and the only one that the check against measurements speaks of. The substrate only sets the lattice in the plane. Strain is positive under tension, against a lattice that in an alloy is interpolated linearly between calculated ones.", "barriers_from_the_first_layer_into_the_second_eV": {"r²SCAN": {"electrons": 0.756, "holes": -0.17}, "HSE06": {"electrons": 0.844, "holes": -0.172}, "dielectric-dependent hybrid": {"electrons": 0.861, "holes": -0.104}, "that hybrid with spin–orbit coupling": {"electrons": 0.758, "holes": -0.107}}, "calculated_alignment": "staggered (type II)", "layers": [{"material": "KNbO₃", "is_an_ordered_model_of_an_alloy": false, "strains_along_the_cell_vectors_in_the_plane_percent": [-0.96, -0.96], "principal_strains_in_the_plane_percent": [-0.96, -0.96], "strain_along_the_growth_percent": 0.37, "mean_bonds_A": {"Nb–O": 1.988}, "mean_B_O_B_angles_degrees": {"in the plane": 179.9, "across the plane": 179.9}, "electronic_permittivity_r2scan": 5.69, "share_of_exact_exchange": 0.176, "orbitals_of_the_edges_r2scan": {"valence": {"O 2p": 1.0}, "conduction": {"Nb 4d": 1.0}}, "gap_eV": {"r²SCAN": 1.972, "HSE06": 2.858, "dielectric-dependent hybrid": 2.978, "that hybrid with spin–orbit coupling": 2.933}, "structure_before_relaxing_A": {"symbols": ["O", "O", "O", "O", "O", "O", "O", "O", "O", "O", "O", "O", "Nb", "Nb", "Nb", "Nb", "K", "K", "K", "K"], "cell": [[5.598, 0.0, 0.0], [0.0, 5.598, 0.0], [0.0, 0.0, 8.038167]], "positions": [[1.25955, 1.53945, -0.200983], [4.05855, 1.25955, 0.200983], [1.53945, 4.33845, -0.200983], [4.33845, 4.05855, 0.200983], [0.27986, 0.0, 2.009542], [2.51914, 2.799, 2.009542], [1.25955, 1.53945, 4.220066], [4.05855, 1.25955, 3.818101], [1.53945, 4.33845, 4.220066], [4.33845, 4.05855, 3.818101], [-0.27986, 0.0, 6.028625], [3.07886, 2.799, 6.028625], [0.0, 0.0, 0.0], [2.799, 2.799, 0.0], [0.0, 0.0, 4.019084], [2.799, 2.799, 4.019084], [2.799, 0.0, 2.009542], [0.0, 2.799, 2.009542], [2.799, 0.0, 6.028625], [0.0, 2.799, 6.028625]]}, "structure_after_relaxing_A": {"symbols": ["O", "O", "O", "O", "O", "O", "O", "O", "O", "O", "O", "O", "Nb", "Nb", "Nb", "Nb", "K", "K", "K", "K"], "cell": [[5.598, 0.0, 0.0], [0.0, 5.598, 0.0], [0.0, 0.0, 8.021406]], "positions": [[1.3988, 1.400191, 8.020566], [4.1978, 1.398809, 0.00084], [1.4002, 4.199191, 8.020566], [4.1992, 4.197809, 0.00084], [0.000985, 0.000119, 2.005351], [2.798015, 2.799119, 2.005351], [1.3988, 1.400191, 4.011543], [4.1978, 1.398809, 4.009863], [1.4002, 4.199191, 4.011543], [4.1992, 4.197809, 4.009863], [5.597015, -0.000119, 6.016054], [2.799985, 2.798881, 6.016054], [0.0, 0.0, 0.0], [2.799, 2.799, 0.0], [0.0, 0.0, 4.010703], [2.799, 2.799, 4.010703], [2.798959, -2.3e-05, 2.005351], [4.1e-05, 2.798977, 2.005351], [2.799041, 2.3e-05, 6.016054], [-4.1e-05, 2.799023, 6.016054]]}}, {"material": "K₀.₅Ag₀.₅TaO₃", "is_an_ordered_model_of_an_alloy": true, "strains_along_the_cell_vectors_in_the_plane_percent": [0.0, 0.0], "principal_strains_in_the_plane_percent": [0.0, 0.0], "strain_along_the_growth_percent": 0.54, "mean_bonds_A": {"Ta–O": 1.983}, "mean_B_O_B_angles_degrees": {"in the plane": 179.8, "across the plane": 179.8}, "electronic_permittivity_r2scan": 5.31, "share_of_exact_exchange": 0.188, "orbitals_of_the_edges_r2scan": {"valence": {"O 2p": 0.82, "Ag 4d": 0.178}, "conduction": {"Ta 5d": 1.0}}, "gap_eV": {"r²SCAN": 2.558, "HSE06": 3.53, "dielectric-dependent hybrid": 3.735, "that hybrid with spin–orbit coupling": 3.584}, "structure_before_relaxing_A": {"symbols": ["O", "O", "O", "O", "O", "O", "O", "O", "O", "O", "O", "O", "Ta", "Ta", "Ta", "Ta", "K", "Ag", "K", "Ag"], "cell": [[5.598, 0.0, 0.0], [0.0, 5.598, 0.0], [0.0, 0.0, 7.917]], "positions": [[1.25955, 1.53945, -0.197919], [4.05855, 1.25955, 0.197919], [1.53945, 4.33845, -0.197919], [4.33845, 4.05855, 0.197919], [0.279908, 0.0, 1.97925], [2.519092, 2.799, 1.97925], [1.25955, 1.53945, 4.156419], [4.05855, 1.25955, 3.760581], [1.53945, 4.33845, 4.156419], [4.33845, 4.05855, 3.760581], [-0.279908, 0.0, 5.93775], [3.078908, 2.799, 5.93775], [0.0, 0.0, 0.0], [2.799, 2.799, 0.0], [0.0, 0.0, 3.9585], [2.799, 2.799, 3.9585], [2.799, 0.0, 1.97925], [0.0, 2.799, 1.97925], [2.799, 0.0, 5.93775], [0.0, 2.799, 5.93775]]}, "structure_after_relaxing_A": {"symbols": ["O", "O", "O", "O", "O", "O", "O", "O", "O", "O", "O", "O", "Ta", "Ta", "Ta", "Ta", "K", "Ag", "K", "Ag"], "cell": [[5.598, 0.0, 0.0], [0.0, 5.598, 0.0], [0.0, 0.0, 7.959881]], "positions": [[1.400765, 1.398228, 7.957234], [4.196732, 1.397726, -3.3e-05], [1.401268, 4.200274, 7.959914], [4.197235, 4.199772, 0.002647], [0.00146, 0.002152, 1.98997], [2.796919, 2.797313, 1.98997], [1.400765, 1.398228, 3.982587], [4.196732, 1.397726, 3.979973], [1.401268, 4.200274, 3.979908], [4.197235, 4.199772, 3.977294], [5.59654, -0.002152, 5.969911], [2.801081, 2.800687, 5.969911], [-0.0, -0.0, -0.0], [2.799, 2.799, 0.0], [-0.0, -0.0, 3.979941], [2.799, 2.799, 3.979941], [2.79897, -4.2e-05, 1.98997], [1.6e-05, 2.798903, 1.98997], [2.79903, 4.2e-05, 5.969911], [-1.6e-05, 2.799097, 5.969911]]}}], "superlattice": {"thicknesses_A": {"K₀.₅Ag₀.₅TaO₃": 21.9, "KNbO₃": 26.1}, "atoms_held": [1, 3, 6, 8, 11, 14, 17, 20, 23, 26, 29, 31, 34, 36, 39, 42, 45, 48, 51, 53, 56, 59, 63, 66, 70, 73, 76, 79, 82, 85, 89, 92, 95, 98, 102, 105, 108, 111, 115, 118], "structure_before_relaxing_A": {"symbols": ["O", "O", "O", "O", "O", "O", "O", "O", "O", "O", "O", "O", "O", "O", "O", "O", "O", "O", "O", "O", "O", "O", "O", "O", "O", "O", "O", "O", "O", "O", "O", "O", "O", "Ta", "Ta", "Ta", "Ta", "Ta", "Ta", "Ta", "Ta", "Ta", "Ta", "Ta", "K", "K", "K", "Ag", "Ag", "Ag", "K", "K", "Ag", "Ag", "Ag", "O", "O", "O", "O", "O", "O", "O", "O", "O", "O", "O", "O", "O", "O", "O", "O", "O", "O", "O", "O", "O", "O", "O", "O", "O", "O", "O", "O", "O", "O", "O", "O", "O", "O", "O", "O", "O", "O", "O", "Nb", "Nb", "Nb", "Nb", "Nb", "Nb", "Nb", "Nb", "Nb", "Nb", "Nb", "Nb", "Nb", "K", "K", "K", "K", "K", "K", "K", "K", "K", "K", "K", "K", "K"], "cell": [[5.598, 0.0, 0.0], [0.0, 5.598, 0.0], [0.0, 0.0, 47.959242]], "positions": [[1.400765, 1.398228, 47.956595], [1.400765, 1.398228, 7.957234], [1.400765, 1.398228, 15.917115], [4.196732, 1.397726, 7.959848], [4.196732, 1.397726, 15.919729], [1.401268, 4.200274, 3.3e-05], [1.401268, 4.200274, 7.959914], [1.401268, 4.200274, 15.919795], [4.197235, 4.199772, 7.962528], [4.197235, 4.199772, 15.922409], [0.00146, 0.002152, 1.98997], [0.00146, 0.002152, 9.949851], [0.00146, 0.002152, 17.909732], [2.796919, 2.797313, 1.98997], [2.796919, 2.797313, 9.949851], [2.796919, 2.797313, 17.909732], [1.400765, 1.398228, 3.982587], [1.400765, 1.398228, 11.942468], [1.400765, 1.398228, 19.902349], [4.196732, 1.397726, 3.979973], [4.196732, 1.397726, 11.939854], [4.196732, 1.397726, 19.899735], [1.401268, 4.200274, 3.979908], [1.401268, 4.200274, 11.939789], [1.401268, 4.200274, 19.89967], [4.197235, 4.199772, 3.977294], [4.197235, 4.199772, 11.937175], [4.197235, 4.199772, 19.897056], [5.59654, 5.595848, 5.969911], [5.59654, 5.595848, 13.929792], [2.801081, 2.800687, 5.969911], [2.801081, 2.800687, 13.929792], [2.801081, 2.800687, 21.889673], [-0.0, -0.0, -0.0], [-0.0, -0.0, 7.959881], [-0.0, -0.0, 15.919762], [2.799, 2.799, 7.959881], [2.799, 2.799, 15.919762], [-0.0, -0.0, 3.979941], [-0.0, -0.0, 11.939822], [-0.0, -0.0, 19.899703], [2.799, 2.799, 3.979941], [2.799, 2.799, 11.939822], [2.799, 2.799, 19.899703], [2.79897, 5.597958, 1.98997], [2.79897, 5.597958, 9.949851], [2.79897, 5.597958, 17.909732], [1.6e-05, 2.798903, 1.98997], [1.6e-05, 2.798903, 9.949851], [1.6e-05, 2.798903, 17.909732], [2.79903, 4.2e-05, 5.969911], [2.79903, 4.2e-05, 13.929792], [5.597984, 2.799097, 5.969911], [5.597984, 2.799097, 13.929792], [5.597984, 2.799097, 21.889673], [1.3988, 1.400191, 23.894184], [1.3988, 1.400191, 31.91559], [1.3988, 1.400191, 39.936996], [4.1978, 1.398809, 23.895864], [4.1978, 1.398809, 31.91727], [4.1978, 1.398809, 39.938676], [4.1978, 1.398809, 0.00084], [1.4002, 4.199191, 23.894184], [1.4002, 4.199191, 31.91559], [1.4002, 4.199191, 39.936996], [4.1992, 4.197809, 23.895864], [4.1992, 4.197809, 31.91727], [4.1992, 4.197809, 39.938676], [4.1992, 4.197809, 0.00084], [0.000985, 0.000119, 25.900375], [0.000985, 0.000119, 33.921781], [0.000985, 0.000119, 41.943187], [2.798015, 2.799119, 25.900375], [2.798015, 2.799119, 33.921781], [2.798015, 2.799119, 41.943187], [1.3988, 1.400191, 27.906567], [1.3988, 1.400191, 35.927973], [1.3988, 1.400191, 43.949379], [4.1978, 1.398809, 27.904887], [4.1978, 1.398809, 35.926293], [4.1978, 1.398809, 43.947699], [1.4002, 4.199191, 27.906567], [1.4002, 4.199191, 35.927973], [1.4002, 4.199191, 43.949379], [4.1992, 4.197809, 27.904887], [4.1992, 4.197809, 35.926293], [4.1992, 4.197809, 43.947699], [5.597015, 5.597881, 21.889672], [5.597015, 5.597881, 29.911078], [5.597015, 5.597881, 37.932484], [5.597015, 5.597881, 45.95389], [2.799985, 2.798881, 29.911078], [2.799985, 2.798881, 37.932484], [2.799985, 2.798881, 45.95389], [-0.0, -0.0, 23.895024], [-0.0, -0.0, 31.91643], [-0.0, -0.0, 39.937836], [2.799, 2.799, 23.895024], [2.799, 2.799, 31.91643], [2.799, 2.799, 39.937836], [2.799, 2.799, 0.0], [-0.0, -0.0, 27.905727], [-0.0, -0.0, 35.927133], [-0.0, -0.0, 43.948539], [2.799, 2.799, 27.905727], [2.799, 2.799, 35.927133], [2.799, 2.799, 43.948539], [2.798959, 5.597977, 25.900375], [2.798959, 5.597977, 33.921781], [2.798959, 5.597977, 41.943187], [4.1e-05, 2.798977, 25.900375], [4.1e-05, 2.798977, 33.921781], [4.1e-05, 2.798977, 41.943187], [2.799041, 2.3e-05, 21.889672], [2.799041, 2.3e-05, 29.911078], [2.799041, 2.3e-05, 37.932484], [2.799041, 2.3e-05, 45.95389], [5.597959, 2.799023, 29.911078], [5.597959, 2.799023, 37.932484], [5.597959, 2.799023, 45.95389]]}, "structure_after_relaxing_A": {"symbols": ["O", "O", "O", "O", "O", "O", "O", "O", "O", "O", "O", "O", "O", "O", "O", "O", "O", "O", "O", "O", "O", "O", "O", "O", "O", "O", "O", "O", "O", "O", "O", "O", "O", "Ta", "Ta", "Ta", "Ta", "Ta", "Ta", "Ta", "Ta", "Ta", "Ta", "Ta", "K", "K", "K", "Ag", "Ag", "Ag", "K", "K", "Ag", "Ag", "Ag", "O", "O", "O", "O", "O", "O", "O", "O", "O", "O", "O", "O", "O", "O", "O", "O", "O", "O", "O", "O", "O", "O", "O", "O", "O", "O", "O", "O", "O", "O", "O", "O", "O", "O", "O", "O", "O", "O", "O", "Nb", "Nb", "Nb", "Nb", "Nb", "Nb", "Nb", "Nb", "Nb", "Nb", "Nb", "Nb", "Nb", "K", "K", "K", "K", "K", "K", "K", "K", "K", "K", "K", "K", "K"], "cell": [[5.598, 0.0, 0.0], [0.0, 5.598, 0.0], [0.0, 0.0, 47.959242]], "positions": [[1.400521, 1.397604, 47.952703], [1.400765, 1.398228, 7.957234], [1.40092, 1.398389, 15.918796], [4.196732, 1.397726, 7.959848], [4.196817, 1.397905, 15.921026], [1.399581, 4.199365, -0.005952], [1.401268, 4.200274, 7.959914], [1.401399, 4.200484, 15.921105], [4.197235, 4.199772, 7.962528], [4.197316, 4.199993, 15.923325], [0.000986, 0.001256, 1.98778], [0.00146, 0.002152, 9.949851], [0.001294, 0.002145, 17.912226], [2.797647, 2.798331, 1.990415], [2.796919, 2.797313, 9.949851], [2.797544, 2.798254, 17.912229], [1.40079, 1.398031, 3.980742], [1.400765, 1.398228, 11.942468], [1.401204, 1.398743, 19.906213], [4.196791, 1.397499, 3.978802], [4.196732, 1.397726, 11.939854], [4.196978, 1.398236, 19.904535], [1.401295, 4.20041, 3.978906], [1.401268, 4.200274, 11.939789], [1.401661, 4.200924, 19.904526], [4.197323, 4.199908, 3.976852], [4.197235, 4.199772, 11.937175], [4.197526, 4.200424, 19.902906], [5.596756, 5.596046, 5.969186], [5.59654, 5.595848, 13.929792], [2.80093, 2.800291, 5.970036], [2.801081, 2.800687, 13.929792], [2.800648, 2.80047, 21.895293], [0.000251, 3.8e-05, -0.000994], [0.0, 0.0, 7.959881], [8.9e-05, 0.000156, 15.921494], [2.799, 2.799, 7.959881], [2.799125, 2.799214, 15.921491], [2.6e-05, -0.000112, 3.979177], [0.0, 0.0, 11.939822], [0.000378, 0.000623, 19.904411], [2.799068, 2.798999, 3.97996], [2.799, 2.799, 11.939822], [2.799328, 2.799534, 19.90441], [2.799157, 5.597982, 1.981494], [2.79897, 5.597958, 9.949851], [2.79923, 5.598316, 17.913359], [-0.000183, 2.798775, 1.992717], [1.6e-05, 2.798903, 9.949851], [0.000216, 2.79933, 17.911698], [2.799042, -4.5e-05, 5.968888], [2.79903, 4.2e-05, 13.929792], [5.597979, 2.799014, 5.972671], [5.597984, 2.799097, 13.929792], [5.598298, 2.799429, 21.891631], [1.400208, 1.399807, 23.892583], [1.3988, 1.400191, 31.91559], [1.400008, 1.398945, 39.9375], [4.198343, 1.399637, 23.893574], [4.1978, 1.398809, 31.91727], [4.199092, 1.400033, 39.938235], [4.199192, 1.39876, -0.005778], [1.400293, 4.199585, 23.893498], [1.4002, 4.199191, 31.91559], [1.398953, 4.198026, 39.93754], [4.198196, 4.19982, 23.893923], [4.1992, 4.197809, 31.91727], [4.197996, 4.199107, 39.938278], [4.198696, 4.199679, -0.004716], [0.000631, 0.000649, 25.89608], [0.000985, 0.000119, 33.921781], [0.000264, 0.000112, 41.943906], [2.799033, 2.799241, 25.896078], [2.798015, 2.799119, 33.921781], [2.798791, 2.799037, 41.942742], [1.400146, 1.399328, 27.902893], [1.3988, 1.400191, 35.927973], [1.40013, 1.398719, 43.948064], [4.199248, 1.400291, 27.902326], [4.1978, 1.398809, 35.926293], [4.199425, 1.400147, 43.94785], [1.399179, 4.198217, 27.902662], [1.4002, 4.199191, 35.927973], [1.398729, 4.197874, 43.947899], [4.198289, 4.199188, 27.902097], [4.1992, 4.197809, 35.926293], [4.19804, 4.199244, 43.947643], [5.597863, 5.597763, 21.895298], [5.597507, 5.598023, 29.909278], [5.597015, 5.597881, 37.932484], [5.597861, 5.597652, 45.955575], [2.799688, 2.799144, 29.909278], [2.799985, 2.798881, 37.932484], [2.799423, 2.799202, 45.951923], [0.000274, 0.000547, 23.890144], [0.0, 0.0, 31.91643], [-3.1e-05, 1.9e-05, 39.93857], [2.799395, 2.799681, 23.890149], [2.799, 2.799, 31.91643], [2.79904, 2.799015, 39.938069], [2.799062, 2.79894, -0.00158], [0.000198, 0.000258, 27.903016], [0.0, 0.0, 35.927133], [6.6e-05, -2.4e-05, 43.949596], [2.799227, 2.799244, 27.903019], [2.799, 2.799, 35.927133], [2.79908, 2.799034, 43.948305], [2.799261, 5.598458, 25.898421], [2.798959, 5.597977, 33.921781], [2.799038, 5.598085, 41.942997], [0.000271, 2.799411, 25.891935], [4.1e-05, 2.798977, 33.921781], [0.0, 2.799066, 41.943382], [2.799342, 0.000692, 21.907537], [2.799085, 8.2e-05, 29.909766], [2.799041, 2.3e-05, 37.932484], [2.799143, -0.000151, 45.947005], [5.59811, 2.799085, 29.909376], [5.597959, 2.799023, 37.932484], [5.598207, 2.798952, 45.953272]]}}, "run_times": ["r²SCAN relaxation of a strained layer in the DFT code, 4 runs (20 atoms): 15 to 40 s each on 16 vCPUs (AMD EPYC, Intel Xeon).", "r²SCAN bands and permittivity of a strained layer in the DFT code, 2 runs (20 atoms): 55 to 146 s each on 16 vCPUs (AMD EPYC, Intel Xeon).", "r²SCAN, HSE06, dielectric-dependent hybrid and spin–orbit levels of a strained layer in the DFT code, 2 runs (20 atoms): 79 to 121 s each on 16 vCPUs (AMD EPYC).", "r²SCAN relaxation of the superlattice (120 atoms): 131 s on 16 vCPUs (AMD EPYC)."]}